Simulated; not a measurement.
{"formula": "SbPS4", "space_group": "P-1", "property": "point defect", "of": {"defect": "interstitial Sb"}, "method": {"name": "DD-RSH-CAM supercell at one k-point, with the atoms held where r²SCAN+rVV10 left them after a search in PBEsol, and corrected for its size", "program": "VASP 6.6.1, with our DFT code for the band gap and the permittivities, and pydefect 0.10.1 for the correction", "known_error": "This sort of defect wasn't checked systematically, but donors' levels deeper than 0.1 eV were 0.4 eV from measured ones on average, and anion vacancies' 0.2 eV."}, "notes": ["Charges from +3 to −1 were calculated, in a supercell of 144 atoms whose images lie 12.6 Å apart. There, at one mean-value k-point, away from Γ, VASP relaxed 19 defect structures with PBEsol, and then, with r²SCAN+rVV10, the best at each charge that the defect held. A relaxation stops, often at its first step in the second functional, once it is predicted to gain under 4 meV more in the first or 8 meV in the second, and that gain is counted. One that runs out of steps may have up to 50 meV left. The size correction (after Kumagai and Oba) uses a static permittivity of 7 to 22 by axis.", "The search stops at a charge of +3, though the defect has more electrons to lose. So a level may be missing where the Fermi level is low.", "The remaining notes are on the crystal's structure and ground state.", "The gap in r²SCAN+rVV10 is typically 20 to 30% too narrow, by our tests."], "caution": "Some of these results are doubtful; see the notes after them.", "values": {"host_band_gap_eV": 3.21, "stable_charges": [3, 0, -1], "further_charges_may_be_stable": true, "transition_levels": [{"charges": "+3/0", "above_valence_band_eV": 1.71, "below_conduction_band_eV": 1.51}, {"charges": "0/-1", "above_valence_band_eV": 1.82, "below_conduction_band_eV": 1.39}]}, "structure": {"cell": {"a": 6.322, "b": 13.014, "c": 22.477, "alpha": 89.91, "beta": 90.07, "gamma": 93.39}, "sites": [["Sb", "2i", 0.085, 0.4965, 0.3203], ["Sb", "2i", 0.1194, 0.773, 0.0878], ["Sb", "2i", 0.1436, 0.9837, 0.342], ["Sb", "2i", 0.3522, 0.9945, 0.8212], ["Sb", "2i", 0.385, 0.2706, 0.5869], ["Sb", "2i", 0.4142, 0.4834, 0.8418], ["P", "2i", 0.066, 0.4323, 0.1751], ["P", "2i", 0.114, 0.7965, 0.4467], ["P", "2i", 0.1411, 0.023, 0.1287], ["P", "2i", 0.3572, 0.9337, 0.6752], ["P", "2i", 0.3999, 0.2946, 0.9451], ["P", "2i", 0.4267, 0.5197, 0.6295], ["S", "2i", 0.0066, 0.5787, 0.1997], ["S", "2i", 0.0317, 0.76, 0.3612], ["S", "2i", 0.0502, 0.9126, 0.1895], ["S", "2i", 0.1194, 0.9032, 0.8997], ["S", "2i", 0.1548, 0.1983, 0.5022], ["S", "2i", 0.1578, 0.9253, 0.6037], ["S", "2i", 0.189, 0.1911, 0.9845], ["S", "2i", 0.2133, 0.6468, 0.8476], ["S", "2i", 0.2424, 0.6308, 0.6615], ["S", "2i", 0.1953, 0.8671, 0.7469], ["S", "2i", 0.2645, 0.4458, 0.5601], ["S", "2i", 0.2671, 0.4364, 0.943], ["S", "2i", 0.211, 0.3665, 0.2474], ["S", "2i", 0.282, 0.938, 0.4431], ["S", "2i", 0.2838, 0.9471, 0.0599], ["S", "2i", 0.2626, 0.424, 0.1036], ["S", "2i", 0.301, 0.6949, 0.4873], ["S", "2i", 0.2962, 0.4068, 0.3998], ["S", "2i", 0.3539, 0.1345, 0.1595], ["S", "2i", 0.3331, 0.7017, 0.0025], ["S", "2i", 0.3852, 0.1469, 0.348], ["S", "2i", 0.4526, 0.0795, 0.7004], ["S", "2i", 0.4726, 0.2599, 0.8594], ["S", "2i", 0.4906, 0.409, 0.6901]], "relaxed_in": "r²SCAN+rVV10", "starting_structure": "a measured one from the Crystallography Open Database"}, "ground_state": {"method": "r²SCAN+rVV10", "program": "our DFT code", "energy_above_hull_meV_per_atom": 0, "magnetic_order": "none"}, "notes_on_the_results": {"notes": ["VASP then ran DD-RSH-CAM on five of the defect's structures and on the perfect cell, with the atoms held. Those are the states that were stable in r²SCAN or might become so, and the hybrid hasn't tested any other charge. The valence-band top is the perfect cell's highest level, moved by r²SCAN's step from its k-point to the true top, and the gap of 3.2 eV is DD-RSH-CAM's by our DFT code. These values leave out spin–orbit coupling, which narrows the ground state's gap by 0.04 eV. DD-RSH-CAM's share of exact exchange falls from 100% at short range to 18% at long range, which is the inverse of the crystal's electronic permittivity, and is half way between at 0.4 Å.", "As the Fermi level rises through the gap, the defect's charge goes from +3 to 0, then −1. (+3/0) lies 1.71 eV above the valence-band top and 1.51 eV below the conduction-band bottom. It takes more than one electron at once (negative U), and there the charge +2 lies 0.28 eV higher and +1 lies 0.30 eV higher. (0/−1) lies 1.82 eV above the valence-band top and 1.39 eV below the conduction-band bottom.", "Counting from the valence-band top, the study from r²SCAN+rVV10's energies, in HSE06's gap of 2.7 eV, has (+3/−1) at 1.45 eV. That puts (+3/−1) 1.29 eV below HSE06's conduction-band bottom.", "At a charge of +3, it has 5 S at 2.51 to 2.99 Å. At a charge of 0, with one unpaired electron and 63% of the atoms' spin on one Sb, it has 2 S at 2.43 to 2.53 Å, and 4 S atoms have moved 0.7 to 0.9 Å off their sites. At a charge of −1, it has 1 S at 2.37 Å and 1 P at 2.60 Å, and one S atom has moved 2.2 Å away from it.", "At a charge of −1, DD-RSH-CAM leaves a force of 0.9 eV/Å, net of any in the perfect cell, on an atom, so that state might gain up to some tenths of an eV by relaxing.", "Each charge's spin was chosen at a k-point that splits degenerate levels, and in PBEsol unless another came close there, so a higher one may be the true one. Only its likeliest places were calculated, so a lower one may have been missed. At a charge of −1 it has pushed one S so far that it may have taken that atom's site, and left that atom as the interstitial. The two may then cost less apart. Only the nearest neighbours are listed, so longer bonds may be left out."]}, "run_times": {"this_property": ["Our DFT code, r²SCAN DFPT permittivity and Born charges with their ground state (72 atoms, 8 k-points, further k-points of its own for the field's response): 4.4 min on 16 vCPUs (AMD EPYC).", "Our DFT code, RPA@r²SCAN dielectric matrix at one q-point with its ground state (72 atoms, 2 k-points, 7,702 empty bands, 100 eV screening cutoff): 83 min on 32 vCPUs (Intel Xeon).", "Our DFT code, DD-RSH-CAM single point (72 atoms, 4 k-points): 11 min on 32 vCPUs (AMD EPYC).", "Our DFT code, r²SCAN single point, 2 runs (72 atoms): 3 s (6 k-points) and 3 s (24 k-points) on one H100 GPU.", "Our DFT code, r²SCAN single point with band energies, 3 runs (72 atoms, 6 k-points): from 24 s (bands at 14 k-points) to 55 s (bands at 32 k-points) on 16 vCPUs (AMD EPYC), summing to 2.2 min.", "Our DFT code, r²SCAN single point with band energies (72 atoms, 12 k-points, bands at 4 k-points): 4 s on one H100 GPU.", "Our DFT code, HSE06 single point (72 atoms, 4 k-points): 5.5 min on 32 vCPUs (AMD EPYC).", "Our DFT code, r²SCAN DFPT Γ-point phonons, permittivity and Born charges with their ground state (72 atoms, 8 k-points, further k-points of its own for the field's response): 53 min on 16 vCPUs (Intel Xeon).", "pydefect, finite-size charge corrections, 25 runs: 2 to 5 s each on 4 vCPUs, summing to 77 s.", "Its runs, timed or not, include those on the perfect crystal, and the semilocal search for the defect's structures."]}}